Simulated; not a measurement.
{"fragment": "WOI4", "formula": "WOI4", "face": "W(110)", "about": "Part of a network of reactions for the thermal atomic layer deposition of W on itself. The slab was cut from the crystal at rev-vdW-DF2's lattice (a = 3.172 Å), and is 6.7 Å thick, with its lowest 50% of atoms held. In rev-vdW-DF2's tests of this slab with Cl, CO and an adatom, a finer k-mesh than the energies' moved an energy of adsorption by up to 0.04 eV (2.1%), a wider cell (where the site was the same) by 0.010 eV (0.5%), and more held layers by 0.02 eV (0.8%), where the percentages are of those energies' mean size.", "method": "Plane-wave PAW DFT. rev-vdW-DF2 made the structures and vibrations, from starts that learned potentials proposed, and r²SCAN+rVV10, optB88-vdW and RPBE are single points on those structures. optB88-vdW is close kin to rev-vdW-DF2, so their agreement shows little, and RPBE has no dispersion, so it binds large fragments too weakly. A star marks what is adsorbed. Each fragment is alone in its cell on a clean face, where a film that grows is crowded and rough. Energies are electronic, with no zero-point energy unless they say so. The slab is W64, with its lowest 32 atoms held, in a cell of 1.14 nm² by 25 Å, with a dipole correction. Its k-mesh is 3×3 for structures and 3×3 for energies, which are extrapolated from a Gaussian smearing of 0.2 eV. Each energy had a search for lower electronic states. rev-vdW-DF2's also tested for a magnet, and the other methods have spin only where it found one. Free molecules and solids were relaxed in rev-vdW-DF2 too, in cells and meshes of their own, and each method has one cutoff for them and the slab. Atoms count as bonded within 1.22 times the sum of their covalent radii plus 0.1 Å, and hollows of different stacking aren't told apart. Wavenumbers are with the slab held still, so by the reduced mass the stretch of a bond to one of its atoms is too low, by up to about half where that atom is much the lighter.", "search": "The learned potential PET-MAD relaxed 112 starts, which were made by docking it at random sites. It then tried 96 changes to the lowest. Another learned potential relaxed 144 more starts. DFT relaxed 5 of the proposed structures.", "known_errors": ["Against 9 binding energies of H, O and small molecules on Ru, Rh and Ir, derived from measurements, the mean absolute error was 0.33 eV (29% of the mean size) in rev-vdW-DF2, 0.49 (43%) in r²SCAN+rVV10, 0.33 (29%) in optB88-vdW and 0.29 (25%) in RPBE. In rev-vdW-DF2, all of them were too strong. RPBE's error is mostly that of NH₃ and two alkanes, which it binds too weakly or not at all. In rev-vdW-DF2, 7 differences between them of over 0.2 eV (0.61 on average) were 25% off, and 100% had the right sign. So rev-vdW-DF2 missed our pass mark (0.2 eV and 25%, with differences under 50% off and 85% right in sign). Trends between faces are barely tested. No measured case had a halogen, a precursor or a large ligand, or was on Mo or a compound.", "In all 26 whole reactions that were checked against tabulated enthalpies (of metal halides, carbonyls and RuO₄), all four methods put the way from the gaseous precursor to the film too far uphill, by a mean 1.6 to 1.9 eV a molecule (47% to 57% of the mean size). Their spread doesn't show this error, and how it's shared among the steps is unknown.", "A random 75 early fragments were searched again, about three times as hard and from another seed. In rev-vdW-DF2 that found a state over 0.1 eV lower (3% of a mean formation energy) in 6 of them, by at most 0.8 eV. The larger ones among them had had about 50 to 65 starts on PET-MAD, where later ones have 112."], "first_starts_that_became_something_else_on_PET-MAD": {"WOI* + 3 I*": 35, "WOI3* + I*": 29, "WOI2* + 2 I*": 20, "WI* + 3 I* + O*": 2, "others": 2}, "outcome": "No minimum was found in which it stays whole. In rev-vdW-DF2 the lowest of its starts relaxed to WI* + 3 I* + O*.", "doubts": ["Some of these results are doubtful; see the notes after them."], "notes_on_the_results": {"doubts": ["It has a pose in rev-vdW-DF2 that counts as broken, though its W–I distance is only 3.65 Å, so whether it stays whole depends on where a bond is taken to end."]}, "run_times": ["a search for a fragment's poses with the learned potential PET-MAD (70 atoms): 402 s on 16 vCPUs (AMD EPYC).", "relaxations with a learned potential, and not DFT (70 atoms): 22 s on one shared H100.", "rev-vdW-DF2 relaxation of a slab, 6 runs (64 to 70 atoms): 78 to 797 s each on 16 vCPUs (AMD EPYC, Intel Xeon).", "rev-vdW-DF2 single point on a slab, with a search for lower electronic states, 2 runs (64 atoms): 122 to 322 s each on 16 vCPUs (AMD EPYC, Intel Xeon).", "r²SCAN+rVV10 single point on a slab, with a search for lower electronic states (64 atoms): 151 s on 16 vCPUs (AMD EPYC).", "optB88-vdW single point on a slab, with a search for lower electronic states (64 atoms): 45 s on 16 vCPUs (AMD EPYC).", "RPBE single point on a slab, with a search for lower electronic states (64 atoms): 29 s on 16 vCPUs (AMD EPYC)."]}